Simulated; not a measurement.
{"material": "amorphous SiO₂/largely crystalline HfO₂ with an oxide layer of 75% Ta and 25% Sc", "family": "dipole layers between amorphous silica and largely crystalline hafnia", "design": {"dopant": "Sc", "codopant": "Ta", "share": 75}, "added_cations_1e14_per_cm2": {"Sc": 1.81, "Ta": 5.44}, "method": "Learned potentials made this structure. NEP89 quenched the two films, and PET-MAD relaxed them, and then, with every mass set to 25 u, melted the middle of the stack at 5000 K, held it at 3200 K for 4.5 ps, cooled it to 1400 K in 9 ps and then to 100 K, and relaxed it. r²SCAN at 500 eV (PAW, Γ point, dipole correction) then relaxed it for up to 12 steps, towards 0.12 eV/Å. Atoms tagged 0 stayed where the potentials put them, and those tagged 2 moved as one body. The undoped stacks' and crystalline oxides' values were calculated beforehand in the DFT code, with the same PAW files. A threshold shift is the vacuum step of a blank, which is the same stack with a layer of HfO₂, less this stack's.", "check_against_measurements": "This method missed its check: for six elements, differences between mean shifts were 0.32 V off, where 0.25 was allowed and predicting no change gives 0.44. That supports a large change's direction, and not its size. The other quantities are unchecked. Measured with Sc alone, in other stacks: −0.05 V for a whole film of its oxide, with fixed charge taken out (Adachi et al., ECS Transactions 11(4), 157, 2007).", "limits": "There is no silicon channel, gate metal or fixed charge, and the layer was put at the interface by hand. The potentials have no explicit long-range electrostatics. PET-MAD's energies favour large dipoles more than r²SCAN's do, so it probably exaggerates differences between layers. The slab's free faces can set its gap. The melt's height is fixed by an assumed volume for each oxide, which the added thickness mostly repeats.", "note": "This is one small glass. Its step scatters from glass to glass by 0.6 to 1.2 V, depending on the layer, so only the mean of many is a prediction. A state's shares are as the DFT code divides it among the atoms, and another division would give other shares.", "zero_of_the_shifts": "The blank only adds HfO₂ to HfO₂, which should shift nothing, yet its vacuum step lies 0.26 ± 0.05 V from that of the stack with no layer, for an unknown cause. So the zero of these shifts is unsure by about that much, and those from the blank were mostly more negative than the measured ones. This layer's mean shift is negative from the blank and positive from the stack with no layer, so the calculation doesn't show which way it moves a threshold.", "threshold_shift_of_all_cells_V": {"mean": -0.075, "standard_error": 0.071, "cells": 124, "mean_from_the_stack_with_no_layer": 0.193}, "r2SCAN": {"vacuum_step_hafnia_less_silica_eV": -1.648, "slab_gap_eV": 4.147, "highest_filled_state_shares": {"O": 0.94, "Si": 0.0, "Hf": 0.04, "Ta": 0.01, "Sc": 0.01}, "lowest_empty_state_shares": {"O": 0.33, "Si": 0.0, "Hf": 0.12, "Ta": 0.53, "Sc": 0.01}, "threshold_shift_V": -0.129, "largest_force_left_eV_per_angstrom": 0.117, "dopants": {"Sc": {"effective_coordination_number": 4.4, "oxygen_bond_angstrom": 2.039, "share_of_its_oxygens_on_Si": 0.4, "share_of_its_oxygens_on_Hf": 0.5}, "Ta": {"effective_coordination_number": 4.67, "oxygen_bond_angstrom": 1.912, "share_of_its_oxygens_on_Si": 0.12, "share_of_its_oxygens_on_Hf": 0.68}}, "Si_O_Si_bridges": 42, "oxygens_on_one_Si": 12, "O_O_bonds": 0}, "structure_from_the_learned_potentials": {"cell_angstrom": [10.5, 10.5, 30.0], "elements": "O O Si O Si Si Si O O O O Si O O O O O O O Si O Si O Si O Si Si O O Si O Si O O O O O Si O O Si O Si Si O O Si O O O O Si Si O O O Si O Si O O O O O O O O Si O Si Si O O O O O Hf O O Hf Hf Hf O O Hf O O O O O Hf O O Hf Hf Hf Hf O O O O O Hf O Hf O O O Hf O O O O O O O Hf Hf Hf Hf Hf O Hf Hf O O O O O O Hf O O Hf O O O Hf O O Hf O O O O O O O O O O O Ta O O O Ta Ta Ta O O Sc O O O O Ta O Sc Ta", "tags": "10101110010010010110101010010010010000111011101000000100111001110110001011212111111121122221121212111121122121122222111111212111111121111221111111111111111111111111111111", "positions_angstrom": [[1.966, 2.781, 11.587], [4.858, 1.587, 7.732], [5.015, 6.91, 9.674], [4.294, 5.002, 6.811], [0.497, 3.496, 11.503], [3.1, 1.532, 11.607], [1.304, 9.512, 15.192], [9.667, 4.363, 6.215], [8.791, 8.791, 8.358], [10.416, 3.203, 12.99], [9.619, 6.216, 7.878], [8.195, 3.984, 6.836], [4.138, 6.153, 10.814], [8.882, 0.385, 5.264], [7.023, 5.058, 6.48], [10.088, 2.941, 10.29], [2.601, 3.229, 5.999], [2.455, 0.086, 11.885], [7.575, 2.327, 10.54], [2.325, 1.642, 6.1], [4.652, 6.887, 13.396], [7.65, 1.052, 6.11], [0.861, 9.436, 13.606], [9.894, 7.629, 8.615], [3.696, 1.401, 10.116], [5.708, 5.776, 7.068], [1.197, 8.036, 6.339], [8.463, 4.943, 10.739], [0.794, 8.129, 7.936], [0.125, 5.529, 6.785], [3.124, 9.43, 14.295], [8.999, 10.402, 8.364], [2.305, 1.253, 7.703], [5.496, 4.222, 19.172], [0.942, 1.291, 5.357], [7.701, 0.554, 7.662], [5.988, 5.991, 8.655], [3.509, 1.893, 8.61], [7.132, 10.137, 11.084], [7.454, 8.136, 12.959], [3.51, 6.578, 12.273], [0.524, 9.231, 5.486], [6.467, 8.873, 11.844], [2.321, 9.318, 12.866], [9.264, 6.385, 12.754], [8.339, 3.732, 8.433], [8.165, 6.926, 13.828], [3.242, 3.494, 8.619], [4.696, 9.592, 7.176], [5.389, 7.23, 6.406], [7.774, 2.646, 6.057], [4.857, 0.524, 6.475], [4.173, 8.086, 7.084], [5.931, 7.935, 10.593], [3.883, 7.493, 8.577], [3.593, 0.827, 5.491], [8.568, 3.498, 9.989], [2.696, 5.345, 12.885], [9.648, 5.981, 11.232], [1.544, 5.079, 7.445], [6.196, 0.616, 5.576], [0.448, 4.941, 20.245], [3.272, 5.774, 16.219], [9.863, 7.247, 10.218], [0.556, 6.672, 5.718], [9.237, 0.407, 9.853], [0.526, 5.105, 11.262], [10.387, 0.167, 5.844], [2.803, 8.039, 6.223], [2.924, 4.26, 7.214], [8.179, 0.856, 11.0], [10.269, 0.291, 7.454], [4.949, 2.792, 21.706], [8.468, 1.018, 21.937], [6.083, 4.495, 22.912], [4.686, 4.014, 14.643], [1.808, 6.242, 23.889], [5.039, 6.269, 21.362], [4.645, 0.883, 15.313], [1.973, 6.287, 19.982], [5.166, 9.534, 14.764], [2.724, 0.647, 17.711], [2.611, 7.938, 12.083], [8.456, 7.95, 21.873], [9.493, 0.993, 23.667], [8.312, 4.1, 18.057], [4.008, 2.218, 17.673], [6.081, 0.995, 22.92], [8.279, 2.743, 24.014], [3.138, 7.993, 23.851], [6.971, 6.248, 22.294], [2.527, 9.902, 21.976], [7.019, 9.978, 15.68], [1.808, 9.739, 23.893], [4.046, 7.955, 22.036], [6.972, 2.744, 22.295], [1.415, 3.052, 20.086], [8.277, 6.237, 24.01], [7.423, 6.044, 20.22], [6.305, 7.969, 18.941], [4.175, 9.684, 17.772], [2.995, 8.111, 20.272], [9.495, 4.494, 23.654], [0.0, 5.415, 16.298], [5.103, 6.03, 15.122], [3.134, 0.991, 23.84], [0.057, 2.735, 22.951], [1.773, 9.251, 18.241], [6.972, 9.745, 22.298], [8.478, 4.437, 21.884], [2.598, 6.301, 22.059], [8.277, 9.739, 24.02], [0.056, 6.241, 22.954], [0.055, 9.739, 22.962], [6.081, 7.995, 22.921], [0.768, 4.488, 24.727], [4.065, 4.534, 22.017], [4.096, 1.026, 22.011], [5.614, 9.839, 19.252], [8.994, 4.628, 19.773], [10.273, 7.45, 16.852], [1.66, 8.018, 15.878], [9.494, 7.993, 23.663], [8.917, 8.14, 19.79], [3.136, 4.495, 23.839], [1.812, 0.334, 16.01], [9.32, 6.534, 18.524], [5.041, 9.668, 21.339], [7.154, 2.532, 20.22], [6.738, 0.748, 18.368], [3.153, 7.804, 17.307], [1.547, 6.557, 17.99], [0.768, 0.993, 24.736], [8.605, 1.102, 19.724], [1.824, 1.053, 19.525], [8.863, 8.837, 17.789], [0.393, 7.714, 20.342], [1.807, 2.74, 23.887], [0.767, 7.988, 24.734], [7.44, 9.793, 20.317], [1.377, 9.527, 20.194], [2.956, 4.489, 20.279], [9.908, 2.656, 20.017], [2.451, 2.562, 21.93], [9.184, 1.056, 17.792], [6.346, 2.782, 16.722], [6.995, 5.921, 14.375], [1.902, 3.479, 15.302], [8.583, 3.783, 14.962], [4.066, 6.509, 18.651], [6.961, 2.068, 13.848], [4.002, 2.091, 12.808], [5.638, 2.43, 18.61], [1.609, 3.534, 18.105], [10.237, 9.346, 15.854], [6.325, 5.822, 16.981], [8.692, 10.331, 16.505], [1.711, 4.694, 16.651], [5.626, 2.416, 15.06], [8.9, 7.125, 15.309], [4.762, 7.905, 15.932], [2.854, 3.588, 13.569], [8.916, 1.071, 12.39], [4.664, 1.126, 19.836], [9.92, 9.996, 20.03], [9.409, 1.088, 15.166], [5.888, 6.093, 18.783], [5.349, 9.524, 12.814], [8.31, 5.067, 16.349], [8.949, 2.302, 13.9]]}, "structure_after_r2SCAN": {"cell_angstrom": [10.5, 10.5, 30.0], "elements": "O O Si O Si Si Si O O O O Si O O O O O O O Si O Si O Si O Si Si O O Si O Si O O O O O Si O O Si O Si Si O O Si O O O O Si Si O O O Si O Si O O O O O O O O Si O Si Si O O O O O Hf O O Hf Hf Hf O O Hf O O O O O Hf O O Hf Hf Hf Hf O O O O O Hf O Hf O O O Hf O O O O O O O Hf Hf Hf Hf Hf O Hf Hf O O O O O O Hf O O Hf O O O Hf O O Hf O O O O O O O O O O O Ta O O O Ta Ta Ta O O Sc O O O O Ta O Sc Ta", "tags": "10101110010010010110101010010010010000111011101000000100111001110110001011212111111121122221121212111121122121122222111111212111111121111221111111111111111111111111111111", "positions_angstrom": [[1.976, 2.915, 11.496], [4.858, 1.587, 7.732], [5.01, 6.908, 9.641], [4.294, 5.002, 6.811], [0.458, 3.539, 11.425], [3.051, 1.616, 11.574], [1.057, 9.468, 14.926], [9.667, 4.363, 6.215], [8.791, 8.791, 8.358], [10.342, 3.173, 12.866], [9.619, 6.216, 7.878], [8.195, 3.984, 6.836], [4.158, 6.17, 10.814], [8.882, 0.385, 5.264], [7.023, 5.058, 6.48], [10.108, 2.989, 10.182], [2.601, 3.229, 5.999], [2.269, 0.244, 11.811], [7.599, 2.338, 10.549], [2.325, 1.642, 6.1], [4.561, 7.228, 13.316], [7.65, 1.052, 6.11], [0.663, 9.366, 13.327], [9.894, 7.629, 8.615], [3.726, 1.442, 10.128], [5.708, 5.776, 7.068], [1.197, 8.036, 6.339], [8.43, 4.942, 10.725], [0.794, 8.129, 7.936], [0.125, 5.529, 6.785], [2.917, 9.406, 14.082], [8.999, 10.402, 8.364], [2.305, 1.253, 7.703], [5.193, 4.213, 18.849], [0.942, 1.291, 5.357], [7.701, 0.554, 7.662], [5.988, 5.991, 8.655], [3.509, 1.893, 8.61], [7.118, 10.158, 10.922], [7.223, 8.221, 12.899], [3.468, 6.771, 12.176], [0.524, 9.231, 5.486], [6.353, 8.972, 11.697], [2.147, 9.376, 12.646], [9.081, 6.469, 12.683], [8.339, 3.732, 8.433], [7.914, 6.957, 13.706], [3.242, 3.494, 8.619], [4.696, 9.592, 7.176], [5.389, 7.23, 6.406], [7.774, 2.646, 6.057], [4.857, 0.524, 6.475], [4.173, 8.086, 7.084], [5.91, 7.978, 10.478], [3.883, 7.493, 8.577], [3.593, 0.827, 5.491], [8.565, 3.507, 9.972], [2.654, 5.603, 12.908], [9.577, 6.014, 11.219], [1.544, 5.079, 7.445], [6.196, 0.616, 5.576], [0.113, 4.919, 19.967], [3.005, 5.751, 16.021], [9.84, 7.266, 10.211], [0.556, 6.672, 5.718], [9.285, 0.435, 9.832], [0.469, 5.159, 11.289], [10.387, 0.167, 5.844], [2.803, 8.039, 6.223], [2.924, 4.26, 7.214], [8.19, 0.846, 10.95], [10.269, 0.291, 7.454], [4.61, 2.805, 21.438], [8.129, 1.019, 21.666], [5.745, 4.504, 22.628], [4.476, 4.068, 14.434], [1.47, 6.25, 23.605], [4.709, 6.284, 21.055], [4.525, 0.744, 15.058], [1.62, 6.276, 19.742], [4.985, 9.392, 14.472], [2.369, 0.661, 17.443], [2.558, 8.075, 11.78], [8.11, 7.952, 21.599], [9.155, 1.001, 23.383], [7.975, 4.033, 17.795], [3.689, 2.187, 17.369], [5.743, 1.003, 22.636], [7.941, 2.751, 23.73], [2.8, 8.002, 23.567], [6.633, 6.256, 22.01], [2.199, 9.88, 21.703], [6.826, 9.88, 15.422], [1.47, 9.747, 23.609], [3.701, 7.978, 21.746], [6.634, 2.752, 22.011], [1.087, 3.038, 19.828], [7.939, 6.246, 23.726], [7.084, 6.034, 19.958], [5.99, 7.984, 18.654], [3.799, 9.706, 17.577], [2.654, 8.117, 19.965], [9.157, 4.502, 23.37], [-0.265, 5.426, 16.081], [4.844, 6.042, 14.964], [2.796, 1.0, 23.556], [-0.281, 2.744, 22.667], [1.372, 9.244, 17.952], [6.634, 9.754, 22.014], [8.146, 4.446, 21.608], [2.277, 6.314, 21.784], [7.939, 9.748, 23.736], [-0.282, 6.249, 22.67], [-0.283, 9.747, 22.678], [5.743, 8.003, 22.637], [0.43, 4.497, 24.443], [3.736, 4.545, 21.738], [3.768, 1.04, 21.713], [5.302, 9.877, 18.964], [8.658, 4.597, 19.498], [10.037, 7.459, 16.659], [1.418, 7.992, 15.632], [9.155, 8.002, 23.379], [8.596, 8.131, 19.529], [2.798, 4.503, 23.555], [1.537, 0.32, 15.709], [8.988, 6.488, 18.277], [4.705, 9.677, 21.05], [6.846, 2.554, 19.949], [6.443, 0.757, 18.061], [2.865, 7.821, 17.106], [1.251, 6.539, 17.753], [0.43, 1.002, 24.452], [8.287, 1.102, 19.461], [1.523, 1.035, 19.289], [8.64, 8.82, 17.558], [0.053, 7.704, 20.08], [1.469, 2.749, 23.603], [0.429, 7.996, 24.45], [7.11, 9.801, 20.044], [1.037, 9.534, 19.916], [2.621, 4.484, 20.012], [9.588, 2.647, 19.766], [2.111, 2.558, 21.655], [8.94, 0.999, 17.587], [5.988, 2.758, 16.34], [6.739, 5.923, 14.171], [1.63, 3.515, 15.062], [8.424, 3.856, 14.73], [3.747, 6.49, 18.424], [6.834, 2.102, 13.594], [3.926, 2.168, 12.812], [5.347, 2.442, 18.23], [1.302, 3.468, 17.844], [9.976, 9.309, 15.554], [6.023, 5.831, 16.742], [8.465, 10.297, 16.26], [1.43, 4.697, 16.443], [5.336, 2.34, 14.628], [8.596, 7.132, 15.195], [4.492, 7.902, 15.817], [2.689, 3.775, 13.438], [8.898, 0.981, 12.357], [4.393, 1.158, 19.551], [9.586, 9.989, 19.81], [9.231, 1.161, 15.066], [5.561, 6.111, 18.548], [5.18, 9.709, 12.519], [8.029, 5.096, 16.141], [8.812, 2.333, 13.762]]}, "run_times": ["melt and quench of 2 cells with the learned potential PET-MAD, 64 runs (170 atoms): 2,195 to 5,505 s each on 4 vCPUs (AMD EPYC, Intel Xeon).", "r²SCAN relaxation, 126 runs (170 atoms): 146 to 971 s each on 16 vCPUs (AMD EPYC, Intel Xeon).", "HSE06 single point, 4 runs (170 atoms): 446 to 531 s each on 16 vCPUs (AMD EPYC)."]}